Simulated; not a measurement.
{"formula": "Tl2PbUSe4", "space_group": "P2/m", "property": "Bader charges", "method": {"name": "r²SCAN+rVV10, with Bader's analysis of the density", "program": "our DFT code", "known_error": "In our tests on over 100 crystals, our DFT code's and VASP's mean charges of an element differed by 0.01 e in the median, and by about 0.3 e at most, in perchlorates, where our DFT code's match a calculation with all the electrons."}, "notes": ["Sites are numbered by element in the order of the structure's list, and are given only where an element's atoms differ by 0.05 e or more.", "A Bader charge is not an oxidation state: in a salt it's usually smaller, and in an alloy it also counts how the atoms share the space.", "Our own script averages the atoms' charges, and gives any maximum of the density on a bond between two like atoms of a non-metal or metalloid to those atoms.", "The values leave out spin–orbit coupling.", "The remaining notes are on the crystal's structure and ground state.", "A partly filled 5f shell has several states in r²SCAN, and a calculation can end in one that is up to 0.1 eV per atom above the lowest, with another gap and another ranking of the magnetic orders.", "The ground state's moments on uranium are the spins alone, without the orbital moments that spin–orbit coupling brings. The real moments on uranium, and their order, may be quite different, or they may vanish.", "r²SCAN puts the filled 5f levels of uranium too high and the empty ones too low, so the real gap may be much wider than r²SCAN's. The ground state leaves out spin–orbit coupling, which may narrow or close its gap.", "r²SCAN+rVV10 can choose the wrong magnetic order, or give one to a crystal that really has none."], "caution": "The crystal's structure or ground state is in some doubt; see the notes after the results.", "values": {"mean_charges_e": {"Tl": 0.56, "Pb": 0.94, "U": 1.95, "Se": -1.0}, "charges_of_unlike_sites_e": {"Tl1": 0.59, "Tl2": 0.53, "Se1": -0.97, "Se2": -1.04}, "mean_basin_volumes_Å3": {"Tl": 31.4, "Pb": 25.5, "U": 21.4, "Se": 32.8}}, "structure": {"cell": {"a": 7.447, "b": 4.288, "c": 7.924, "beta": 107.75}, "sites": [["Tl", "1a", 0, 0, 0], ["Tl", "1e", 0.5, 0.5, 0], ["Pb", "1f", 0, 0.5, 0.5], ["U", "1g", 0.5, 0, 0.5], ["Se", "2m", 0.2628, 0, 0.714], ["Se", "2n", 0.28, 0.5, 0.29]], "relaxed_in": "r²SCAN+rVV10", "starting_structure": "a calculated one from the Alexandria database"}, "ground_state": {"method": "r²SCAN+rVV10", "program": "our DFT code", "energy_above_hull_meV_per_atom": 0, "magnetic_order": "ferromagnetic", "kind_of_order_is_decided_in_this_method": false}, "notes_on_the_results": {"notes": ["The remaining notes are on the crystal's structure and ground state.", "The magnetic order is undecided, since the states that were compared may fill their orbitals differently."]}, "run_times": {"this_property": ["Our DFT code, r²SCAN+rVV10 single point with Bader charges (8 atoms, 168 k-points, spin-polarised): 66 s on 16 vCPUs (Intel Xeon)."]}}